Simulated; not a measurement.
{"material": "amorphous Zn₆₁Sn₃₂Al₇ oxide", "nominal_atomic_percent": {"Al": 2.97, "O": 57.54, "Sn": 13.59, "Zn": 25.9}, "how_its_cells_were_made": "The learned potential PET-MAD-S 1.6 cooled 6 melts of about 100 atoms (starting temperature 3300 to 3600 K) at 72 to 79 K/ps, with its pressure corrected to DFT's, to 45% of their starting temperature, and then to 300 K in a few ps. VASP, in r²SCAN+rVV10 without spin, then relaxed each glass's atoms and volume at 0 K. Springs kept the hot anions from pairing. So fast a quench leaves more disorder than a real glass has, and the composition may really crystallise or unmix.", "cell": "Number 6 of 6. One cell's values scatter about the glass's.", "atoms_in_the_cell": {"Al": 4, "O": 58, "Sn": 13, "Zn": 26}, "structure": {"method": "A learned potential's quench, last relaxed in r²SCAN+rVV10 by our DFT code.", "cubic_cell_side_angstrom": 10.721, "positions_angstrom": {"Al": [[5.5, 6.11, 10.18], [6.55, 10.26, 5.96], [5.3, 6.26, 2.3], [3.34, 6.07, 5.66]], "O": [[5.25, 0.93, 9.21], [9.39, 0.35, 3.22], [4.89, 6.88, 6.08], [3.97, 10.06, 3.79], [8.18, 3.52, 7.05], [5.77, 7.65, 9.47], [1.51, 3.77, 7.52], [4.18, 10.67, 1.08], [2.55, 8.88, 6.73], [10.29, 2.75, 2.29], [9.27, 5.17, 2.05], [7.57, 3.04, 4.06], [2.32, 7.01, 4.56], [5.21, 3.34, 6.71], [1.09, 4.86, 10.27], [8.13, 0.36, 5.92], [6.0, 9.36, 7.32], [0.29, 6.63, 6.55], [2.15, 8.05, 1.46], [8.34, 1.37, 0.82], [10.13, 9.3, 5.81], [7.03, 9.76, 10.71], [9.9, 4.97, 8.27], [6.91, 8.89, 4.82], [5.74, 2.33, 0.75], [6.79, 0.01, 2.75], [6.22, 5.92, 3.76], [5.46, 0.85, 5.67], [10.17, 3.86, 5.28], [1.08, 7.43, 9.26], [3.79, 6.1, 10.39], [1.51, 0.51, 1.7], [2.98, 5.96, 7.45], [6.32, 5.64, 1.0], [2.93, 2.89, 1.25], [1.22, 9.58, 3.86], [8.82, 8.87, 8.2], [8.41, 1.01, 8.69], [3.84, 5.33, 2.47], [8.61, 6.26, 4.69], [1.33, 4.79, 2.5], [0.42, 10.08, 8.51], [3.57, 9.04, 9.26], [7.56, 6.17, 7.08], [3.15, 4.42, 5.11], [8.67, 3.89, 10.29], [0.04, 2.37, 10.0], [9.05, 7.06, 10.41], [10.07, 9.78, 0.36], [1.8, 2.07, 4.28], [5.09, 7.97, 1.93], [3.57, 3.29, 9.35], [8.56, 8.49, 2.56], [2.94, 1.07, 6.92], [10.33, 1.74, 6.99], [6.43, 4.9, 9.3], [4.47, 2.32, 3.61], [2.28, 0.86, 9.72]], "Sn": [[3.98, 1.67, 10.62], [9.52, 10.58, 7.32], [2.43, 10.27, 8.16], [10.43, 3.95, 0.71], [1.14, 8.37, 5.44], [1.14, 5.69, 8.26], [8.36, 10.19, 1.5], [10.18, 8.5, 9.6], [9.32, 2.79, 8.59], [9.37, 5.4, 6.34], [6.76, 6.98, 5.39], [2.95, 3.59, 3.22], [2.63, 9.76, 2.36]], "Zn": [[8.43, 2.02, 2.63], [6.49, 4.46, 7.46], [5.15, 9.11, 0.2], [2.26, 6.54, 2.63], [6.98, 0.99, 10.13], [4.91, 1.46, 7.46], [1.73, 2.63, 9.04], [7.84, 4.88, 3.41], [10.56, 4.32, 3.52], [3.48, 0.82, 4.95], [8.95, 9.49, 4.27], [5.38, 1.19, 2.35], [0.49, 0.96, 3.26], [8.68, 2.28, 5.57], [5.68, 9.24, 3.22], [7.04, 8.97, 8.9], [6.8, 3.81, 0.3], [0.52, 0.61, 0.09], [5.8, 2.7, 4.94], [2.98, 4.52, 0.24], [1.08, 2.71, 5.95], [8.84, 6.96, 1.59], [4.54, 8.05, 7.75], [3.53, 3.97, 7.39], [8.27, 5.72, 9.34], [2.71, 7.68, 10.37]]}}, "density": {"method": "The volume that VASP's r²SCAN+rVV10 gave after the learned potential's quench.", "known_error": "It was 4% from the measured density (root mean square) in 45 oxide glasses and dense films.", "g_per_cm3": 5.77}, "thermal_conductivity": {"method": "Calculated by the harmonic theory of Allen and Feldman, in r²SCAN+rVV10 without spin, by our plane-wave PAW DFT code. That relaxed the cell's atoms again at its volume, to 0.003 eV/Å, and found its force constants by perturbation theory, at 500 eV and Γ. They were interpolated to 4×4×4 wavevectors, with the long-ranged forces of the Born charges. A mode's diffusivity sums its couplings to the others by the heat flux, and we gave that sum's delta function a Gaussian's standard deviation of 1 meV, which is four spacings of the lower half of the modes. The modes have Bose–Einstein statistics, and the structure is frozen at every temperature. Anharmonicity, the long free paths of sound waves, any electrons' heat and a film's interfaces are left out.", "known_error": "It usually reads low, and it failed its check on films. For about 55 bulk oxide glasses at room temperature, it gave a median 0.8 of the measured value, and 0.65 to 1.1 for eight in ten. About a quarter of those were measured as diffusivities, which we multiplied by our own heat capacities. For 19 oxide and nitride films the median was 0.8 too, but that range was 0.5 to 1.6, and it predicted the changes between one laboratory's films no better than assuming none. In–Zn and In–Ga–Zn oxides read 0.45 to 0.75, and no oxide of Hf or Zr could be checked. Other temperatures are nearly unchecked, and the cold values can be much lower still, as Si₃N₄'s was at 100 K.", "at_300_k_w_per_m_k": 0.809, "along_x_y_and_z_at_300_k_w_per_m_k": [0.811, 0.746, 0.871], "by_temperature_w_per_m_k": {"100 K": 0.459, "150 K": 0.601, "200 K": 0.697, "250 K": 0.763, "300 K": 0.809, "400 K": 0.865, "500 K": 0.895, "600 K": 0.913}}, "dielectric_response": {"method": "Perturbation theory in r²SCAN+rVV10 by our DFT code, on a shifted 2×2×2 mesh, with the ions' part from the harmonic modes at Γ. One soft mode can dominate that part in a cell.", "known_error": "These weren't themselves checked against measurements. In 356 oxide cells both constants were a median 2% above those of a method in VASP, whose static constant erred by about 25% against measured oxides. That one was 1.6 to 1.8 times too high for five of nine films with much La or Zr, and only 0.4 to 0.6 of the four highest measured constants, those of Nb₂O₅, SrTa₂O₆, LaLuO₃ and a bismuth borate.", "electronic_dielectric_constant": 4.1, "static_dielectric_constant": 14.0, "mean_born_charges_e": {"Al": 2.79, "O": -2.03, "Sn": 3.9, "Zn": 2.14}}, "run_times": ["r²SCAN+rVV10 relaxation, perturbation theory with a field and Allen–Feldman sums in our DFT code (101 atoms): 546 s on 16 vCPUs (AMD EPYC)."]}